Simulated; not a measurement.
{"formula": "Rb4AgAuAs2", "space_group": "C2/m", "property": "electric field gradients and quadrupole couplings", "method": {"name": "r²SCAN+rVV10", "program": "dft", "known_error": "These runs use's own PAW data, which differ from the ground state's."}, "notes": ["The gradients are for atoms at rest. Vzz is the tensor's principal value of largest size. A coupling is the size of eQVzz/h, for the isotope's tabulated quadrupole moment Q (Stone, IAEA, INDC(NDS)-0833, 2021).", "Spin–orbit coupling is left out, which can move the gradients at and beside Au. In our tests it moved some heavy elements' by next to nothing, and Bi's in Bi₂Se₃ by over half.", "The remaining notes are on the crystal's structure and ground state.", "The gap in r²SCAN+rVV10 is typically 20 to 30% too narrow, by our tests."], "structure": {"cell": {"a": 7.908, "b": 10.367, "c": 6.204, "beta": 90.46}, "sites": [["Rb", "8j", 0.1466, 0.3292, 0.7468], ["Ag", "2a", 0, 0, 0], ["Au", "2c", 0, 0, 0.5], ["As", "4i", 0.2512, 0, 0.7492]], "relaxed_in": "r²SCAN+rVV10", "starting_structure": "a calculated one from the Open Quantum Materials Database"}, "values": {"sites": {"Rb": {"Vzz_1e21_V_per_m2": -2.93, "asymmetry": 0.31, "isotope": "87Rb", "quadrupole_coupling_size_MHz": 9.47, "highest_NQR_line_MHz": 4.81}, "Ag": {"Vzz_1e21_V_per_m2": -20.8, "asymmetry": 0.17}, "Au": {"Vzz_1e21_V_per_m2": -51.4, "asymmetry": 0.1, "Vzz_axis": "towards a neighbouring As", "isotope": "197Au", "quadrupole_coupling_size_MHz": 679, "highest_NQR_line_MHz": 340}, "As": {"Vzz_1e21_V_per_m2": -8.56, "asymmetry": 0.62, "isotope": "75As", "quadrupole_coupling_size_MHz": 64.4, "highest_NQR_line_MHz": 34.2}}}, "ground_state": {"method": "r²SCAN+rVV10", "program": "dft", "energy_above_hull_meV_per_atom": 0, "magnetic_order": "none"}, "notes_on_the_results": {"notes": ["By Löwdin's projections in the DFT code, Au's d orbitals hold 9.75 electrons, and dxy + dx²−y² − (dxz + dyz)/2 − dz² is +0.18, with z along the axis of Vzz. These counts move charge from anions to cations, so they compare only between sites with like neighbours, and to about 0.03 electron. A positive imbalance makes Vzz more positive, but uneven p orbitals, which aren't counted, often outweigh it.", "The gradient at Au is less sure than the known error says. Those of linear gold(I) were 11 to 38% too small, and those of square-planar gold(III) up to 1.9 mm/s off, most of all where the measured one is near zero."]}, "run_times": {"this_property": ["r²SCAN+rVV10 single point with electric field gradients (8 atoms, 144 k-points): 29 s on 4 vCPUs (Intel Xeon).", "r²SCAN+rVV10 single point (8 atoms, 144 k-points): 17 s on 4 vCPUs (AMD EPYC).", "Together these used 3.1 vCPU-minutes."]}}